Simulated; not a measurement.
{"series": "Na on Ga's site in different crystals", "what_changes": "the host, in order of its band gap", "about": "These values are gathered from the members' own records, and the series may have further members that aren't given here. A pair of members is compared in the methods that have both. The methods disagree on it if two put it in opposite orders, each by more than any stated margin, and it's otherwise too close to tell if one is within that margin. Signs are counted likewise. A percentage is null where the mean size is within the margin. Agreement between methods doesn't show that they're right.", "quantities": [{"quantity": "the donor level, at which it stops being positive, in eV below the conduction-band bottom", "methods_and_checks": ["Each member is one guest atom in a supercell at one k-point, corrected for the cell's size, and usually by a larger cell in r²SCAN, which in narrow gaps has four. With VASP its structures were searched for in PBEsol and relaxed in r²SCAN, with rVV10 where that is named. The hybrids HSE06 and DD-RSH-CAM, in our DFT code, start mainly from those and from each other's, and r²SCAN's levels are set against HSE06's band edges, so the three aren't independent. Spin–orbit coupling is left out. Where an element has several sites, members may be on different ones. A value that isn't settled is left out, and the members' own records have further doubts. On 104 measured levels r²SCAN was 14% of the gap off on average, which passed our mark. It missed on 3d metals on a site and in Ge. On 105 measured levels HSE06 was 13% of the gap off on average, which passed our mark. It missed on 3d metals on a site, on interstitials and in Ge. On 98 measured levels DD-RSH-CAM was 16% of the gap off on average, which passed our mark. It missed on 3d metals on a site, on interstitials, in Ge, on single acceptors, on interstitial hydrogen and on 3d metals. The tests of the method as it's run here weren't blind: the calculation, and our rules for which values count, were refined after results on those cases had been seen, though nothing was fitted to them. In earlier blind tests against measurement, all three passed our mark on hydrogen and missed it on single donors, and r²SCAN passed it on 3d metals and missed it on single acceptors. A level in the gap is never negative, so the tally of signs says nothing here."], "members": [{"member": "GaSb (F-43m)", "note": "None is counted, though there may be one, in r²SCAN+rVV10. It isn't settled in HSE06 and DD-RSH-CAM."}, {"member": "GaAlSb2 (P-4m2)", "note": "None is counted, though there may be one, in each method."}, {"member": "GaAs (F-43m)", "note": "None is counted, though there may be one, in each method."}, {"member": "Ga7AlAs8 (F-43m)", "note": "None is counted, though there may be one, in each method."}, {"member": "Ga3AlAs4 (P-43m)", "note": "None was found in each method."}, {"member": "GaAlAs2 (P-4m2)", "note": "None was found in each method."}, {"member": "ZnInGaO4 (R3m)", "note": "None is counted, though there may be one, in each method. In HSE06 and DD-RSH-CAM a state came from a start with a further trapped hole, which r²SCAN wasn't given."}, {"member": "GaP (F-43m)", "note": "A spread carrier makes it less sure in HSE06. None was found in r²SCAN. None is counted, though there may be one, in DD-RSH-CAM.", "HSE06": 2.16}, {"member": "Ga3AlP4 (P-43m)", "note": "It is (+4/0) in DD-RSH-CAM. None was found in HSE06. It has no larger supercell.", "r²SCAN": 2.21, "DD-RSH-CAM": 2.29}, {"member": "GaAl3P4 (P-43m)", "note": "It has no larger supercell.", "r²SCAN": 2.07, "HSE06": 2.17, "DD-RSH-CAM": 2.2}, {"member": "GaN (P6_3mc)", "note": "It isn't settled in r²SCAN.", "HSE06": 2.65, "DD-RSH-CAM": 2.62}, {"member": "Ga2O3 (C2/m)", "note": "None is counted, though there may be one, in r²SCAN. In DD-RSH-CAM a state came from a start with a further trapped hole, which r²SCAN wasn't given. It was also given starting structures that our other runs suggested, which other members may have lacked.", "HSE06": 3.28, "DD-RSH-CAM": 3.82}, {"member": "Ga2O3 (R-3c)", "note": "It isn't settled in r²SCAN.", "HSE06": 3.78, "DD-RSH-CAM": 4.1}, {"member": "GaAl7N8 (Cm)", "note": "None is counted, though there may be one, in r²SCAN. In HSE06 and DD-RSH-CAM a state came from a start with a further trapped hole, which r²SCAN wasn't given.", "HSE06": 4.38, "DD-RSH-CAM": 4.48}], "agreement": {"margin": 0.05, "all methods": {"on_each_member's_sign": {"agree": 6, "disagree": 0}, "on_each_pair's_order": {"agree": 11, "disagree": 0}}, "DD-RSH-CAM against HSE06": {"on_each_member's_sign": {"agree": 5, "disagree": 0}, "on_each_pair's_order": {"agree": 10, "disagree": 0}, "mean_difference": 0.192, "mean_absolute_difference_as_percent_of_the_mean_size": 6.3, "mean_absolute_difference_in_changes_between_members_as_percent_of_their_mean_size": 25.8}}}, {"quantity": "formation energy from the elements at 0 K, with the Fermi level in mid-gap, in eV", "methods_and_checks": ["The guest comes from its element at 0 K, and any atom that it replaces returns to its own, so no compound limits their chemical potentials. The Fermi level is in the middle of HSE06's gap, and each method has its own lowest charge there. The elements have r²SCAN's structures and magnetic orders in each method, but for weak moments and moves worth under 0.05 eV, and any change that r²SCAN found in a larger supercell is added in each. Unless it's noted otherwise, the r²SCAN and rev-vdW-DF2 values are VASP's, shifted by our DFT code's difference from it on single points in r²SCAN. The HSE06 value comes from the same code and supercells as its levels, with no dispersion forces. The rev-vdW-DF2 value comes from single points in VASP on r²SCAN's structures and spins, at each charge within 0.5 eV of the lowest in r²SCAN. HSE06's and rev-vdW-DF2's formation energies haven't been checked against measurements."], "members": [{"member": "GaSb (F-43m)", "r²SCAN+rVV10": 1.35, "rev-vdW-DF2": 1.07}, {"member": "GaAlSb2 (P-4m2)", "r²SCAN+rVV10": 1.57, "HSE06": 1.75, "rev-vdW-DF2": 1.61}, {"member": "GaAs (F-43m)", "r²SCAN": 2.03, "HSE06": 2.44}, {"member": "Ga7AlAs8 (F-43m)", "r²SCAN": 2.08, "HSE06": 2.41, "rev-vdW-DF2": 2.1}, {"member": "Ga3AlAs4 (P-43m)", "r²SCAN": 1.93, "HSE06": 2.25, "rev-vdW-DF2": 1.96}, {"member": "GaAlAs2 (P-4m2)", "r²SCAN": 1.89, "HSE06": 2.19, "rev-vdW-DF2": 1.93}, {"member": "ZnInGaO4 (R3m)", "note": "The charge in mid-gap is −1 in r²SCAN, −2 in HSE06. In HSE06 and DD-RSH-CAM a state came from a start with a further trapped hole, which r²SCAN wasn't given.", "r²SCAN": 4.39, "HSE06": 4.69}, {"member": "GaP (F-43m)", "r²SCAN": 2.46, "HSE06": 2.71, "rev-vdW-DF2": 2.36}, {"member": "Ga3AlP4 (P-43m)", "note": "It has no larger supercell.", "r²SCAN": 2.46, "HSE06": 2.7, "rev-vdW-DF2": 2.38}, {"member": "GaAl3P4 (P-43m)", "note": "It has no larger supercell.", "r²SCAN": 2.73, "HSE06": 2.93, "rev-vdW-DF2": 2.66}, {"member": "GaN (P6_3mc)", "r²SCAN": 4.39, "HSE06": 4.62, "rev-vdW-DF2": 4.28}, {"member": "Ga2O3 (C2/m)", "note": "In DD-RSH-CAM a state came from a start with a further trapped hole, which r²SCAN wasn't given. It was also given starting structures that our other runs suggested, which other members may have lacked.", "r²SCAN": 4.26, "HSE06": 4.42, "rev-vdW-DF2": 4.17}, {"member": "Ga2O3 (R-3c)", "r²SCAN": 3.69, "HSE06": 3.78, "rev-vdW-DF2": 3.66}, {"member": "GaAl7N8 (Cm)", "note": "In HSE06 and DD-RSH-CAM a state came from a start with a further trapped hole, which r²SCAN wasn't given.", "r²SCAN": 3.94, "HSE06": 4.04, "rev-vdW-DF2": 3.82}], "agreement": {"margin": 0.1, "all methods": {"on_each_member's_sign": {"agree": 14, "disagree": 0}, "on_each_pair's_order": {"agree": 72, "disagree": 0, "too_close_to_tell": 5}}, "rev-vdW-DF2 against HSE06": {"on_each_member's_sign": {"agree": 11, "disagree": 0}, "on_each_pair's_order": {"agree": 53, "disagree": 0, "too_close_to_tell": 2}, "mean_difference": -0.261, "mean_absolute_difference_as_percent_of_the_mean_size": 8.5, "mean_absolute_difference_in_changes_between_members_as_percent_of_their_mean_size": 7.6}, "r²SCAN against HSE06": {"on_each_member's_sign": {"agree": 12, "disagree": 0}, "on_each_pair's_order": {"agree": 61, "disagree": 0, "too_close_to_tell": 5}, "mean_difference": -0.244, "mean_absolute_difference_as_percent_of_the_mean_size": 7.5, "mean_absolute_difference_in_changes_between_members_as_percent_of_their_mean_size": 10.0}}}, {"quantity": "the acceptor level, at which it turns negative, in eV above the valence-band top", "methods_and_checks": ["Each member is one guest atom in a supercell at one k-point, corrected for the cell's size, and usually by a larger cell in r²SCAN, which in narrow gaps has four. With VASP its structures were searched for in PBEsol and relaxed in r²SCAN, with rVV10 where that is named. The hybrids HSE06 and DD-RSH-CAM, in our DFT code, start mainly from those and from each other's, and r²SCAN's levels are set against HSE06's band edges, so the three aren't independent. Spin–orbit coupling is left out. Where an element has several sites, members may be on different ones. A value that isn't settled is left out, and the members' own records have further doubts. On 104 measured levels r²SCAN was 14% of the gap off on average, which passed our mark. It missed on 3d metals on a site and in Ge. On 105 measured levels HSE06 was 13% of the gap off on average, which passed our mark. It missed on 3d metals on a site, on interstitials and in Ge. On 98 measured levels DD-RSH-CAM was 16% of the gap off on average, which passed our mark. It missed on 3d metals on a site, on interstitials, in Ge, on single acceptors, on interstitial hydrogen and on 3d metals. The tests of the method as it's run here weren't blind: the calculation, and our rules for which values count, were refined after results on those cases had been seen, though nothing was fitted to them. In earlier blind tests against measurement, all three passed our mark on hydrogen and missed it on single donors, and r²SCAN passed it on 3d metals and missed it on single acceptors. A level in the gap is never negative, so the tally of signs says nothing here."], "members": [{"member": "GaAlSb2 (P-4m2)", "note": "It is probably shallower than is given in r²SCAN+rVV10. A spread carrier makes it less sure in HSE06 and DD-RSH-CAM.", "r²SCAN+rVV10": 0.07, "HSE06": 0.13, "DD-RSH-CAM": 0.19}, {"member": "GaAs (F-43m)", "note": "A spread carrier makes it less sure in HSE06 and DD-RSH-CAM. It isn't settled in r²SCAN.", "HSE06": 0.3, "DD-RSH-CAM": 0.4}, {"member": "Ga7AlAs8 (F-43m)", "note": "A spread carrier makes it less sure in HSE06 and DD-RSH-CAM. It isn't settled in r²SCAN.", "HSE06": 0.32, "DD-RSH-CAM": 0.37}, {"member": "Ga3AlAs4 (P-43m)", "r²SCAN": 0.37, "HSE06": 0.35, "DD-RSH-CAM": 0.4}, {"member": "GaAlAs2 (P-4m2)", "note": "It is probably shallower than is given in r²SCAN. A spread carrier makes it less sure in HSE06 and DD-RSH-CAM.", "r²SCAN": 0.13, "HSE06": 0.3, "DD-RSH-CAM": 0.37}, {"member": "ZnInGaO4 (R3m)", "note": "It isn't settled in r²SCAN. In HSE06 and DD-RSH-CAM a state came from a start with a further trapped hole, which r²SCAN wasn't given.", "HSE06": 0.56, "DD-RSH-CAM": 1.81}, {"member": "GaP (F-43m)", "note": "A spread carrier makes it less sure in HSE06 and DD-RSH-CAM. It isn't settled in r²SCAN.", "HSE06": 0.49, "DD-RSH-CAM": 0.56}, {"member": "Ga3AlP4 (P-43m)", "note": "It isn't settled in r²SCAN. It has no larger supercell.", "HSE06": 0.45, "DD-RSH-CAM": 0.55}, {"member": "GaAl3P4 (P-43m)", "note": "It isn't settled in r²SCAN. It has no larger supercell.", "HSE06": 0.62, "DD-RSH-CAM": 0.74}, {"member": "GaN (P6_3mc)", "note": "It isn't settled in r²SCAN.", "HSE06": 0.84, "DD-RSH-CAM": 1.31}, {"member": "Ga2O3 (C2/m)", "note": "It isn't settled in r²SCAN. In DD-RSH-CAM a state came from a start with a further trapped hole, which r²SCAN wasn't given. It was also given starting structures that our other runs suggested, which other members may have lacked.", "HSE06": 1.35, "DD-RSH-CAM": 2.52}, {"member": "Ga2O3 (R-3c)", "note": "It isn't settled in r²SCAN.", "HSE06": 1.26, "DD-RSH-CAM": 1.99}, {"member": "GaAl7N8 (Cm)", "note": "It isn't settled in r²SCAN. In HSE06 and DD-RSH-CAM a state came from a start with a further trapped hole, which r²SCAN wasn't given.", "HSE06": 1.32, "DD-RSH-CAM": 2.01}], "agreement": {"margin": 0.05, "all methods": {"on_each_member's_sign": {"agree": 13, "disagree": 0}, "on_each_pair's_order": {"agree": 67, "disagree": 2, "too_close_to_tell": 9}}, "DD-RSH-CAM against HSE06": {"on_each_member's_sign": {"agree": 13, "disagree": 0}, "on_each_pair's_order": {"agree": 67, "disagree": 2, "too_close_to_tell": 9}, "mean_difference": 0.379, "mean_absolute_difference_as_percent_of_the_mean_size": 59.5, "mean_absolute_difference_in_changes_between_members_as_percent_of_their_mean_size": 98.3}, "r²SCAN against HSE06": {"on_each_member's_sign": {"agree": 2, "disagree": 0}, "on_each_pair's_order": {"agree": 0, "disagree": 0, "too_close_to_tell": 1}, "mean_difference": -0.075, "mean_absolute_difference_as_percent_of_the_mean_size": 29.2, "mean_absolute_difference_in_changes_between_members_as_percent_of_their_mean_size": null}}}]}